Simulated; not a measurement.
{"formula": "Y2O2Se", "space_group": "P6_3/mmc", "property": "electronic permittivity and Born charges", "method": {"name": "HSE06 perturbation theory, with the ions held, on the structure from r²SCAN", "program": "dft", "known_error": "In our tests of HSE06 on 19 crystals without moments, the electronic permittivity was typically 2% from the measured one, and at worst 35% too low."}, "notes": ["The indices and the reflectance, at normal incidence, hold well below the gap and above the vibrations, and the polarisability is by Clausius and Mossotti's relation. A single permittivity is a mean over directions, and the single index and the reflectance follow from the mean electronic permittivity. The principal indices are listed lowest first, and the birefringence is their spread.", "Tensors have x along a and y in the plane of a and b, and a Born tensor is that of the atom at its site's listed position, with a row for each direction of the field.", "The structure's stability wasn't tested in HSE06.", "The remaining notes are on the crystal's structure and ground state.", "The gap in r²SCAN is typically 20 to 30% too narrow, by our tests."], "structure": {"cell": {"a": 3.826, "c": 13.682}, "sites": [["Y", "4f", "1/3", "2/3", 0.1039], ["O", "4f", "1/3", "2/3", 0.5629], ["Se", "2b", 0, 0, 0.25]], "relaxed_in": "r²SCAN", "starting_structure": "a calculated one from the Alexandria database"}, "values": {"electronic_permittivity": 4.89, "refractive_index": 2.21, "principal_refractive_indices": [2.206, 2.212, 2.212], "birefringence": 0.006, "reflectance_below_the_gap": 0.142, "electronic_polarisability_Å3_per_formula_unit": 11.7, "electronic_permittivity_tensor": [[4.89, 0, 0], [0, 4.89, 0], [0, 0, 4.87]], "born_charges_e": [{"site": "Y", "mean": 3.73, "tensor": [[3.58, 0, 0], [0, 3.58, 0], [0, 0, 4.03]]}, {"site": "O", "mean": -2.7, "tensor": [[-2.6, 0, 0], [0, -2.6, 0], [0, 0, -2.91]]}, {"site": "Se", "mean": -2.07, "tensor": [[-1.98, 0, 0], [0, -1.98, 0], [0, 0, -2.25]]}]}, "ground_state": {"method": "r²SCAN", "program": "dft", "energy_above_hull_meV_per_atom": 0, "magnetic_order": "none"}, "run_times": {"this_property": ["HSE06 single point (10 atoms, 50 k-points): 14 s on 16 vCPUs (Intel Xeon).", "HSE06 DFPT permittivity and Born charges with their ground state (10 atoms, 50 k-points, further k-points of its own for the field's response): 2.2 min on 16 vCPUs (Intel Xeon).", "Together these used 39 vCPU-minutes."]}}